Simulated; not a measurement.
{"formula": "NbNi5", "space_group": "F-43m", "property": "Bader charges", "method": {"name": "r²SCAN, with Bader's analysis of the density", "program": "our DFT code", "known_error": "In our tests on over 100 crystals, our DFT code's and VASP's mean charges of an element differed by 0.01 e in the median, and by about 0.3 e at most, in perchlorates, where our DFT code's match a calculation with all the electrons."}, "notes": ["Sites are numbered by element in the order of the structure's list, and are given only where an element's atoms differ by 0.05 e or more.", "A Bader charge is not an oxidation state: in a salt it's usually smaller, and in an alloy it also counts how the atoms share the space.", "Our own script averages the atoms' charges, and gives any maximum of the density on a bond between two like atoms of a non-metal or metalloid to those atoms.", "Electrons between the atoms, as in an electride, count as an atom's unless the density has a maximum there."], "caution": "The crystal's structure or ground state is in some doubt; see the notes after the results.", "values": {"mean_charges_e": {"Nb": 1.39, "Ni": -0.28}, "charges_of_unlike_sites_e": {"Ni1": -0.15, "Ni2": -0.31}, "mean_basin_volumes_Å3": {"Nb": 12.9, "Ni": 11.4}}, "structure": {"cell": {"a": 6.532}, "sites": [["Nb", "4a", 0, 0, 0], ["Ni", "4c", 0.25, 0.25, 0.25], ["Ni", "16e", 0.6243, 0.6243, 0.6243]], "relaxed_in": "r²SCAN", "starting_structure": "a calculated one from the Alexandria database"}, "ground_state": {"method": "r²SCAN", "program": "our DFT code", "energy_above_hull_meV_per_atom": 11, "magnetic_order": "ferromagnetic", "kind_of_order_is_decided_in_this_method": false}, "notes_on_the_results": {"notes": ["The remaining notes are on the crystal's structure and ground state.", "The magnetic order is undecided, since the lowest states are too close to rank with confidence. DFT often gives a metal weak moments that the real one lacks, so this one's may not be real."]}, "run_times": {"this_property": ["Our DFT code, r²SCAN single point with Bader charges (6 atoms, 11×11×11 k-mesh, spin-polarised): 64 s on 4 vCPUs (AMD EPYC)."]}}